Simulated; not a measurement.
{"formula": "K3Cu2MnCl9", "space_group": "P-3m1", "property": "magnetocrystalline anisotropy and orbital moments", "method": {"name": "r²SCAN with spin–orbit coupling, by second variation with a local stand-in for r²SCAN's exchange–correlation kernel in the spins' response", "program": "dft", "known_error": "On 20 ferromagnetic metals in our tests, given their measured structures and orders, it had the measured easy direction for 15 and the anisotropy constant within a factor of two for 10, but another order can reverse its sign."}, "notes": ["The finest k-mesh has 1,152 points, with 189 empty bands and a smearing of 0.1 eV.", "An element's sites are numbered as they come in the structure.", "The remaining notes are on the crystal's structure and ground state.", "r²SCAN+U can choose the wrong magnetic order, or give one to a crystal that really has none."], "caution": "The crystal's structure or ground state is in some doubt; see the notes after the results.", "structure": {"cell": {"a": 6.889, "c": 8.439}, "sites": [["K", "1a", 0, 0, 0], ["K", "2d", "1/3", "2/3", 0.3256], ["Cu", "2d", "1/3", "2/3", 0.8398], ["Mn", "1b", 0, 0, 0.5], ["Cl", "3e", 0.5, 0, 0], ["Cl", "6i", 0.1676, 0.8324, 0.6673]], "relaxed_in": "r²SCAN+U (U = 3 eV on Cu and 1.7 eV on Mn)", "starting_structure": "a calculated one from the Alexandria database"}, "values": {"anisotropy_constant_MJ_per_m3": null}, "ground_state": {"method": "r²SCAN+U", "program": "dft", "energy_above_hull_meV_per_atom": 43, "magnetic_order": "ferrimagnetic"}, "notes_on_the_results": {"notes": ["None of the figures below is given as a value, since it is an oxide or a halide that comes out as a metal, which is often false and then spoils the anisotropy.", "Spin–orbit coupling is added to the collinear state by second variation. In r²SCAN the spin moments within atomic spheres are Cu −0.47, Mn 4.08, Cl1 −0.09 μB. This calculation leaves out the U, so its moments and gap differ from the ground state's. The net spin moment gives μ₀M = 0.10 T. The magnetic atoms are taken to be those of Mn.", "The spins come out lying in the plane at right angles to c. Along c they cost 0.0062 meV per magnetic atom more, so K = −0.0029 MJ/m³, to within about 0.0002 from the k-points and their smearing.", "Orbital moments within atomic spheres, in second variation, with the spins along c and then along a, and positive where parallel to the atom's spin: Cu 0.046 and 0.046; Mn −0.002 and −0.002 μB.", "The remaining notes are on the crystal's structure and ground state.", "The ground state's Fermi level lies about 1.0 eV below a gap of about 2.4 eV, with 2 holes between them for every 15 atoms.", "The crystal comes out as a metal with its U, which suits insulators: a U favours moments, and an order of charges or orbitals that would open a gap can be missed."]}, "run_times": {"this_property": ["r²SCAN single point with force-theorem magnetic anisotropy, 2 runs (15 atoms, 144 k-points, spin-polarised): 50 s and 4.2 min (1,152-point k-mesh for the non-self-consistent bands) on 16 vCPUs (Intel Xeon).", "pymatgen, Ewald sums of magnetic dipoles: 1 s on 4 vCPUs (AMD EPYC).", "Together these used 80 vCPU-minutes."]}}